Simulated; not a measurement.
{"formula": "Nb2Co6B", "space_group": "Fm-3m", "property": "orbital make-up of the electronic states", "method": {"name": "r²SCAN, with Löwdin's projections of the states", "program": "our DFT code", "known_error": "In our tests on 61 crystals, our DFT code and VASP agreed within 0.05 eV on a centre and 1 point on a share nine times in ten, but another choice of orbitals often changes a share by 10 to 60% of itself, and typically moves a centre by 0.1 eV, or by 0.3 for an early metal's d and 0.7 for a metal's p."}, "notes": ["Our DFT code projects the states on free atoms' orbitals, made orthogonal by Löwdin's method, and our own script averages over energy, so counts and shares are approximate.", "A shell's centre is the mean energy of the middle 80% of its filled states, over all its element's atoms, and its marks are the means around their 10% and 90% points. Its count includes its share of the bonds, so a formally empty shell has one too.", "Energies are from the Fermi level, and states are counted down to −12 eV, or −17 for Nb 4d and B 2p. A shell may have gaps between its marks, so its centre is a mean and needn't be a level. Weight in a distant band can pull a mark far out, and the centre too.", "Densities of states are of both spins, and are converged to about 5%, except beside narrow peaks and in dips. Those at the Fermi level are averaged over about 0.1 eV, so beside a steep edge they take in its tail.", "The rest of the states lies in shells that aren't named, such as most elements' outer s, or in no orbital, as between the atoms. Most metals' empty p shells aren't projected on, so their neighbours' counts and shares take in part of that weight.", "The remaining notes are on the crystal's structure and ground state.", "r²SCAN puts the magnetic metals Cr, Fe and Co too low in energy beside many of their compounds, so one that has been made can seem unstable, most of all where that element is among its competing phases.", "r²SCAN can give a metal moments that are too large, or that the real one lacks, and can choose the wrong order."], "caution": "The crystal's structure or ground state is in some doubt; see the notes after the results.", "structure": {"cell": {"a": 7.386}, "sites": [["Nb", "8c", 0.25, 0.25, 0.25], ["Co", "24e", 0.2602, 0, 0], ["B", "4a", 0, 0, 0]], "relaxed_in": "r²SCAN", "starting_structure": "a calculated one from the Open Quantum Materials Database"}, "values": {"filled_shells": {"Nb 4d": {"electrons_per_atom": 4.2, "centre_eV": -3.34, "lower_mark_eV": -5.5, "upper_mark_eV": -1.3}, "Co 3d": {"electrons_per_atom": 7.9, "centre_eV": -2.32, "lower_mark_eV": -4.3, "upper_mark_eV": -0.8}, "B 2p": {"electrons_per_atom": 2.8, "centre_eV": -5.0, "lower_mark_eV": -6.7, "upper_mark_eV": -2.2}}, "states_at_the_fermi_level_per_eV_per_atom": 0.47, "mean_states_per_eV_per_atom_in_ranges_from_the_fermi_level": {"−1.5 to 0 eV": 1.15, "−0.3 to 0 eV": 0.52, "0 to 0.3 eV": 0.41, "0 to 1.5 eV": 1.04}, "shares_at_the_fermi_level_percent": {"Co 3d": 86, "Nb 4d": 7, "B 2p": 2, "the rest": 6}, "states_at_the_fermi_level_per_eV_per_atom_of_its_element": {"Nb 4d": 0.14, "Co 3d": 0.6, "B 2p": 0.065}}, "ground_state": {"method": "r²SCAN", "program": "our DFT code", "energy_above_hull_meV_per_atom": 113, "magnetic_order": "antiferromagnetic", "kind_of_order_is_decided_in_this_method": false}, "notes_on_the_results": {"notes": ["Within 1.5 eV of the Fermi level the density of states, per eV and atom and averaged over about 0.1 eV, is highest (2.01) at −1.10 eV. Within 1.5 eV of the Fermi level it is lowest (0.40) at +0.25 eV.", "The remaining notes are on the crystal's structure and ground state.", "The magnetic order is undecided, since the lowest states are too close to rank with confidence.", "In its magnetic order, a distortion strains the crystal by up to 1.1% and shifts atoms by up to 0.01 Å, which is averaged out in the structure that is given."]}, "run_times": {"this_property": ["Our DFT code, r²SCAN single point with density of states (9 atoms, 8×8×8 k-mesh, 15×15×15 k-mesh for the density of states, spin-polarised): 85 s on 16 vCPUs (AMD EPYC)."]}}